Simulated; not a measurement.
{"material": "Cmcm TiSi₂(001) on P6₃/mmc Zr₃Al₃C₅(0001)", "family": "joints between two conductors", "design": {"substrate": "Zr3Al3C5", "film": "TiSi2 Cmcm", "fit": 1}, "method": "One abrupt interface between two stoichiometric slabs in vacuum, at 0 K, with the film strained to the substrate. Indices are on the axes of each space group's standard setting. Each crystal was relaxed beforehand in r²SCAN+rVV10 in VASP. The learned potential PET-MAD ranked its faces and endings, and with D3 chose the arrangement, and but for magnetic metals and some other magnets set the film's thinning and inner displacements and each slab's far face, which DFT holds as they are. r²SCAN+rVV10 in our DFT code (PAW, 480 eV, dipole correction) relaxed up to 6 Å on each side of the interface, and the same atoms of each slab alone, for up to three pairs of endings. The values are those of the pair with the highest work of separation less the cost of its two cuts, which is the potential's less what the bare slabs gain in DFT.", "check_against_measurements": {"summary": "The works were compared with published values for 30 pairs. The 6 pairs of solid elements, whose values rest on estimated surface energies, were 0.27 J/m² off (root mean square), but the 24 of a metal on a carbide, nitride or boride, mostly measured as liquid drops and then raised by 28% (the median by which the solid metals' calculated surface energies exceed their liquids' measured surface tensions), were 1.3 J/m² too high on average, and their differences hardly beat predicting none (1.15 against 1.26 J/m²). The work functions of 41 faces, nearly all of elements, were 0.31 eV off, and 0.11 eV too low on average. Works between other compounds, and the distance, are unchecked. About a fifth of the library was added after this comparison: most of its magnets, ordered alloys and semimetals, every crystal of over 24 atoms, and those with Pr, Nd or a noble gas.", "properties": {"work of separation": {"bar": "missed, with an error in a change of 1.18 J/m², against a bar of 0.45 and 1.44 for predicting no change", "least_change_taken_as_resolved": "1.45 J/m²"}, "contact potential": {"bar": "missed, with an error in a change of 0.41 eV, against a bar of 0.30 and 0.82 for predicting no change", "least_change_taken_as_resolved": "0.45 eV"}}}, "warnings": ["Nothing tests how far the two crystals would react in time, or whether this interface could be grown. Other faces, endings or oxygen contents can give very different values."], "caution": "Some of these results are doubtful; see the notes after them.", "substrate": {"formula": "Zr3Al3C5", "space_group": "P6_3/mmc", "lattice_lengths_A": [3.344, 3.344, 27.586], "face": "(0001)", "cells_in_the_ending": 1, "outer_planes_before_relaxing": "Al, C at 0.7 Å, Zr at 2.3 Å", "on_the_relaxed_bare_face": "each element's outermost atom lies at a depth of 0.0 Å for Al, 0.5 Å for C and 2.2 Å for Zr", "bare_work_function_eV": 2.8}, "film": {"formula": "TiSi2", "space_group": "Cmcm", "lattice_lengths_A": [3.522, 13.501, 3.563], "face": "(001)", "cells_in_the_ending": 1, "outer_planes_before_relaxing": "TiSi₂, TiSi₂ at 1.8 Å", "on_the_relaxed_bare_face": "each element's outermost atom lies at a depth of 0.0 Å for Si and 0.1 Å for Ti", "note": "The lattice lengths are the unstrained crystal's, and the bare levels the strained film's.", "bare_work_function_eV": 4.43}, "fit": "6 cells of TiSi₂(001) on 14 of Zr₃Al₃C₅(0001), with [110] along [11-20], in 135.6 Å² and 280 atoms; the film is strained by −0.8% and −4.1% in the plane and +1.2% along its normal", "values": {"work_of_separation_J_per_m2": 2.2, "shortest_distance_across_A": 2.45, "contact_potential_eV": 1.63}, "standard_errors": {}, "definitions": {"work_of_separation_J_per_m2": "The energy to part the interface into two relaxed slabs, with the film still strained.", "shortest_distance_across_A": "The shortest distance between an atom of the substrate and one of the film.", "contact_potential_eV": "The film's work function less the substrate's, on the bare faces that join."}, "search": ["the learned potential PET-MAD, with D3's dispersion, relaxed 32 placings of 2 pairs of endings, and has a work of separation of 2.45 J/m² for this one", "Zr₃Al₃C₅ ends, before relaxing and in one cell of its face, in Al, C at 0.7 Å, Zr at 2.3 Å", "TiSi₂ ends, before relaxing and in one cell of its face, in TiSi₂, TiSi₂ at 1.8 Å"], "other_endings": ["in the same DFT with Zr₃Al₃C₅ ending in AlC, Al at 2.0 Å, C at 2.7 Å, which ranks 0.79 J/m² behind: contact potential −0.03 eV and work of separation 1.43 J/m², with a bare work function of 4.46 eV for Zr₃Al₃C₅ and Si–C nearest across (its joined cell's furthest atom, of Si, moved 1.85 Å; less sure, for a rearranged joined cell)"], "bonding": "shortest distance across 2.45 Å (Si–Al, the film's atom first); contacts within 1.17 times their covalent radii and 0.7 Å of both atoms' shortest: Si–Al 6.6 per nm² at 2.45–2.69 Å, Ti–Al 8.1 per nm² at 2.67–3.24 Å", "structure": {"cell_A": [[-6.689, 0.0, 0.0], [1.672, -20.274, 0.0], [0.0, 0.0, 38.4]], "symbols": "Al C Al C Zr C Zr C Zr C Al Al C Al C Zr C Zr C Zr C Al Al C Al C Zr C Zr C Zr C Al Al C Al C Zr C Zr C Zr C Al Al C Al C Zr C Zr C Zr C Al Al C Al C Zr C Zr C Zr C Al Al C Al C Zr C Zr C Zr C Al Al C Al C Zr C Zr C Zr C Al Al C Al C Zr C Zr C Zr C Al Al C Al C Zr C Zr C Zr C Al Al C Al C Zr C Zr C Zr C Al Al C Al C Zr C Zr C Zr C Al Al C Al C Zr C Zr C Zr C Al Al C Al C Zr C Zr C Zr C Al Ti Si Si Ti Si Si Ti Si Si Ti Si Si Ti Si Si Ti Si Si Ti Si Si Ti Si Si Ti Si Si Ti Si Si Ti Si Si Ti Si Si Ti Si Si Ti Si Si Ti Si Si Ti Si Si Ti Si Si Ti Si Si Ti Si Si Ti Si Si Ti Si Si Ti Si Si Ti Si Si Ti Si Si Ti Si Si Ti Si Si Ti Si Si Ti Si Si Ti Si Si Ti Si Si Ti Si Si Ti Si Si Ti Si Si Ti Si Si Ti Si Si Ti Si Si Ti Si Si Ti Si Si Ti Si Si Ti Si Si Ti Si Si Ti Si Si", "substrate_atoms": 154, "positions_from_the_learned_potential_A": [[-3.35, -17.38, 6.59], [-1.68, -16.41, 6.79], [-1.67, -16.41, 8.75], [-3.34, -17.38, 9.64], [-3.34, -15.45, 11.06], [-1.67, -16.41, 12.31], [-3.35, -17.38, 13.72], [-3.37, -15.46, 15.11], [-1.72, -16.43, 16.39], [-3.37, -17.4, 17.84], [-3.37, -15.48, 18.71], [-5.02, -14.48, 6.59], [-3.35, -13.52, 6.79], [-3.34, -13.51, 8.75], [-5.02, -14.48, 9.64], [-5.02, -12.55, 11.06], [-3.34, -13.52, 12.31], [-5.02, -14.49, 13.73], [-5.02, -12.55, 15.11], [-3.33, -13.52, 16.4], [-5.12, -14.56, 18.01], [-4.98, -12.63, 18.69], [-0.0, -17.38, 6.59], [-5.02, -16.41, 6.79], [-5.01, -16.41, 8.75], [0.0, -17.38, 9.64], [0.0, -15.45, 11.06], [-5.02, -16.41, 12.31], [-0.0, -17.38, 13.73], [-0.01, -15.46, 15.12], [-5.03, -16.44, 16.43], [-0.05, -17.49, 18.01], [-0.18, -15.55, 18.68], [-1.68, -14.48, 6.59], [-0.0, -13.52, 6.79], [0.0, -13.51, 8.75], [-1.67, -14.48, 9.64], [-1.67, -12.55, 11.06], [0.0, -13.52, 12.31], [-1.68, -14.48, 13.72], [-1.67, -12.56, 15.1], [-0.01, -13.54, 16.41], [-1.72, -14.48, 17.81], [-1.67, -12.54, 18.65], [-3.35, -11.59, 6.59], [-1.68, -10.62, 6.79], [-1.67, -10.62, 8.75], [-3.34, -11.58, 9.64], [-3.34, -9.65, 11.06], [-1.67, -10.62, 12.31], [-3.34, -11.59, 13.72], [-3.34, -9.64, 15.11], [-1.65, -10.61, 16.4], [-3.33, -11.59, 17.84], [-3.28, -9.66, 18.66], [-5.02, -8.69, 6.59], [-3.35, -7.73, 6.79], [-3.34, -7.72, 8.75], [-5.02, -8.69, 9.64], [-5.02, -6.76, 11.06], [-3.34, -7.72, 12.31], [-5.01, -8.69, 13.73], [-5.01, -6.76, 15.1], [-3.33, -7.71, 16.4], [-4.95, -8.61, 18.03], [-5.02, -6.61, 18.66], [-0.0, -11.59, 6.59], [-5.02, -10.62, 6.79], [-5.01, -10.62, 8.75], [0.0, -11.58, 9.64], [0.0, -9.65, 11.06], [-5.02, -10.62, 12.31], [0.0, -11.59, 13.73], [0.02, -9.65, 15.11], [-4.99, -10.65, 16.4], [0.05, -11.56, 17.91], [0.04, -9.61, 18.66], [-1.68, -8.69, 6.59], [-0.0, -7.73, 6.79], [0.0, -7.72, 8.75], [-1.67, -8.69, 9.64], [-1.67, -6.76, 11.06], [0.0, -7.72, 12.31], [-1.66, -8.69, 13.72], [-1.67, -6.76, 15.1], [-0.0, -7.7, 16.4], [-1.64, -8.66, 17.85], [-1.68, -6.71, 18.65], [-3.35, -5.79, 6.59], [-1.68, -4.83, 6.79], [-1.67, -4.83, 8.75], [-3.34, -5.79, 9.64], [-3.34, -3.86, 11.06], [-1.67, -4.83, 12.31], [-3.34, -5.79, 13.72], [-3.35, -3.86, 15.06], [-1.68, -4.8, 16.37], [-3.34, -5.68, 17.93], [-3.33, -3.69, 18.61], [-5.02, -2.9, 6.59], [-3.35, -1.93, 6.79], [-3.34, -1.93, 8.75], [-5.02, -2.9, 9.64], [-5.02, -0.97, 11.06], [-3.34, -1.93, 12.31], [-5.02, -2.9, 13.69], [-5.01, -0.95, 15.05], [-3.34, -1.92, 16.33], [-5.05, -2.88, 17.74], [-5.01, -1.0, 18.64], [-0.0, -5.79, 6.59], [-5.02, -4.83, 6.79], [-5.01, -4.83, 8.75], [0.0, -5.79, 9.64], [0.0, -3.86, 11.06], [-5.02, -4.83, 12.31], [0.0, -5.79, 13.71], [0.0, -3.86, 15.05], [-5.02, -4.79, 16.37], [-0.03, -5.75, 17.86], [-0.03, -3.82, 18.62], [-1.68, -2.9, 6.59], [-0.0, -1.93, 6.79], [0.0, -1.93, 8.75], [-1.67, -2.9, 9.64], [-1.67, -0.97, 11.06], [0.0, -1.93, 12.31], [-1.67, -2.9, 13.69], [-1.68, -0.95, 15.06], [0.01, -1.94, 16.34], [-1.65, -2.87, 17.72], [-1.57, -1.02, 18.61], [-3.35, -0.0, 6.59], [-0.0, -19.31, 6.79], [0.0, -19.31, 8.75], [-1.67, -20.27, 9.64], [-1.67, -18.34, 11.06], [0.0, -19.31, 12.31], [-1.67, -20.26, 13.71], [-1.67, -18.35, 15.1], [-0.0, -19.33, 16.39], [-3.32, -0.1, 17.89], [-1.76, -18.45, 18.64], [-0.0, -0.0, 6.59], [-3.35, -19.31, 6.79], [-3.34, -19.31, 8.75], [-5.02, -20.27, 9.64], [-5.02, -18.34, 11.06], [-3.34, -19.31, 12.31], [1.67, -20.27, 13.71], [-5.03, -18.35, 15.11], [-3.37, -19.32, 16.37], [-6.64, -0.01, 17.86], [-4.99, -18.39, 18.73], [-3.61, -4.6, 31.66], [-5.95, -5.8, 31.81], [-2.08, -6.78, 31.68], [-0.27, -7.3, 29.89], [-4.55, -6.15, 29.92], [-1.75, -5.09, 29.94], [-3.59, -4.6, 28.11], [-6.05, -5.74, 28.12], [-2.14, -6.79, 28.12], [-0.29, -7.29, 26.35], [-4.54, -6.14, 26.35], [-1.76, -5.1, 26.35], [-3.59, -4.59, 24.56], [-6.04, -5.73, 24.57], [-2.15, -6.78, 24.58], [-0.29, -7.34, 22.87], [-4.53, -6.22, 22.81], [-1.74, -5.1, 22.73], [-3.63, -4.76, 21.06], [-5.99, -5.93, 20.96], [-2.07, -6.88, 21.08], [-4.44, -7.98, 31.66], [-0.09, -9.18, 31.81], [-2.92, -10.16, 31.68], [-1.11, -10.68, 29.89], [-5.39, -9.53, 29.92], [-2.58, -8.47, 29.94], [-4.43, -7.98, 28.11], [-0.2, -9.12, 28.12], [-2.98, -10.17, 28.12], [-1.13, -10.67, 26.35], [-5.38, -9.52, 26.35], [-2.59, -8.48, 26.35], [-4.44, -7.99, 24.61], [-0.21, -9.13, 24.6], [-3.0, -10.17, 24.6], [-1.14, -10.71, 22.9], [-5.38, -9.56, 22.84], [-2.61, -8.5, 22.81], [-4.49, -8.1, 21.05], [-0.25, -9.22, 21.07], [-2.93, -10.19, 21.12], [-5.28, -11.36, 31.66], [-0.93, -12.56, 31.81], [-3.75, -13.54, 31.68], [-1.95, -14.06, 29.89], [0.46, -12.91, 29.92], [-3.42, -11.85, 29.94], [-5.27, -11.36, 28.11], [-1.04, -12.5, 28.12], [-3.81, -13.55, 28.12], [-1.96, -14.05, 26.35], [0.48, -12.9, 26.35], [-3.43, -11.86, 26.35], [-5.27, -11.36, 24.61], [-1.03, -12.5, 24.61], [-3.83, -13.55, 24.6], [-1.94, -14.05, 22.89], [0.47, -12.91, 22.83], [-3.44, -11.87, 22.82], [-5.33, -11.36, 21.16], [-1.07, -12.57, 21.0], [-3.67, -13.48, 21.04], [0.58, -14.74, 31.66], [-1.77, -15.94, 31.81], [-4.59, -16.92, 31.68], [-2.78, -17.44, 29.89], [-0.37, -16.29, 29.92], [-4.25, -15.23, 29.94], [0.59, -14.74, 28.11], [-1.87, -15.88, 28.12], [-4.65, -16.93, 28.12], [-2.8, -17.43, 26.35], [-0.36, -16.28, 26.35], [-4.27, -15.24, 26.35], [0.59, -14.74, 24.6], [-1.84, -15.88, 24.58], [-4.65, -16.92, 24.56], [-2.77, -17.38, 22.84], [-0.36, -16.23, 22.75], [-4.23, -15.2, 22.78], [0.69, -14.63, 21.07], [-1.79, -15.72, 20.86], [-4.52, -16.91, 21.02], [-0.26, -18.12, 31.66], [-2.6, -19.32, 31.81], [-0.41, -0.02, 31.68], [-5.29, -0.55, 29.89], [-1.21, -19.67, 29.92], [-5.09, -18.61, 29.94], [-0.25, -18.12, 28.11], [-2.71, -19.25, 28.12], [-0.47, -0.03, 28.12], [-5.31, -0.53, 26.35], [-1.2, -19.66, 26.35], [-5.1, -18.62, 26.35], [-0.25, -18.11, 24.57], [-2.68, -19.27, 24.54], [-0.46, -0.04, 24.52], [-5.32, -0.51, 22.7], [-1.18, -19.58, 22.7], [-5.12, -18.56, 22.75], [-0.2, -17.93, 20.93], [-2.67, -19.04, 20.9], [1.11, -20.21, 20.94], [-2.77, -1.22, 31.66], [-5.11, -2.42, 31.81], [-1.25, -3.4, 31.68], [-6.13, -3.92, 29.89], [-3.72, -2.77, 29.92], [-0.91, -1.71, 29.94], [-2.76, -1.22, 28.11], [-5.22, -2.36, 28.12], [-1.3, -3.41, 28.12], [-6.14, -3.91, 26.35], [-3.71, -2.77, 26.35], [-0.92, -1.72, 26.35], [-2.76, -1.21, 24.54], [-5.19, -2.35, 24.52], [-1.29, -3.4, 24.53], [-6.13, -3.94, 22.75], [-3.71, -2.78, 22.71], [-0.94, -1.73, 22.66], [-2.87, -1.15, 21.0], [-5.07, -2.56, 20.75], [-1.34, -3.43, 20.88]], "relaxed_positions_A": [[-3.35, -17.38, 6.59], [-1.68, -16.41, 6.79], [-1.67, -16.41, 8.75], [-3.34, -17.38, 9.64], [-3.34, -15.45, 11.06], [-1.67, -16.41, 12.31], [-3.35, -17.38, 13.71], [-3.37, -15.47, 15.12], [-1.73, -16.42, 16.39], [-3.38, -17.4, 17.88], [-3.38, -15.48, 18.76], [-5.02, -14.48, 6.59], [-3.35, -13.52, 6.79], [-3.34, -13.51, 8.75], [-5.02, -14.48, 9.64], [-5.02, -12.55, 11.06], [-3.34, -13.52, 12.31], [-5.02, -14.49, 13.73], [-5.03, -12.55, 15.11], [-3.34, -13.52, 16.39], [-5.12, -14.57, 18.02], [-5.04, -12.63, 18.68], [-0.0, -17.38, 6.59], [-5.02, -16.41, 6.79], [-5.01, -16.41, 8.75], [0.0, -17.38, 9.64], [0.0, -15.45, 11.06], [-5.02, -16.41, 12.31], [-0.01, -17.38, 13.73], [-0.01, -15.46, 15.12], [-5.03, -16.43, 16.42], [-0.05, -17.5, 18.07], [-0.16, -15.55, 18.69], [-1.68, -14.48, 6.59], [-0.0, -13.52, 6.79], [0.0, -13.51, 8.75], [-1.67, -14.48, 9.64], [-1.67, -12.55, 11.06], [0.0, -13.52, 12.31], [-1.68, -14.49, 13.72], [-1.68, -12.56, 15.1], [-0.03, -13.53, 16.39], [-1.73, -14.5, 17.84], [-1.7, -12.56, 18.65], [-3.35, -11.59, 6.59], [-1.68, -10.62, 6.79], [-1.67, -10.62, 8.75], [-3.34, -11.58, 9.64], [-3.34, -9.65, 11.06], [-1.67, -10.62, 12.31], [-3.34, -11.59, 13.71], [-3.34, -9.65, 15.1], [-1.66, -10.61, 16.38], [-3.36, -11.6, 17.86], [-3.28, -9.66, 18.66], [-5.02, -8.69, 6.59], [-3.35, -7.73, 6.79], [-3.34, -7.72, 8.75], [-5.02, -8.69, 9.64], [-5.02, -6.76, 11.06], [-3.34, -7.72, 12.31], [-5.01, -8.7, 13.72], [-5.01, -6.76, 15.09], [-3.33, -7.72, 16.38], [-4.94, -8.6, 18.06], [-5.02, -6.6, 18.63], [-0.0, -11.59, 6.59], [-5.02, -10.62, 6.79], [-5.01, -10.62, 8.75], [0.0, -11.58, 9.64], [0.0, -9.65, 11.06], [-5.02, -10.62, 12.31], [-0.0, -11.59, 13.71], [0.01, -9.65, 15.11], [-5.0, -10.65, 16.38], [0.02, -11.57, 17.89], [0.04, -9.61, 18.64], [-1.68, -8.69, 6.59], [-0.0, -7.73, 6.79], [0.0, -7.72, 8.75], [-1.67, -8.69, 9.64], [-1.67, -6.76, 11.06], [0.0, -7.72, 12.31], [-1.67, -8.69, 13.71], [-1.67, -6.77, 15.09], [-0.01, -7.7, 16.37], [-1.65, -8.67, 17.85], [-1.7, -6.72, 18.63], [-3.35, -5.79, 6.59], [-1.68, -4.83, 6.79], [-1.67, -4.83, 8.75], [-3.34, -5.79, 9.64], [-3.34, -3.86, 11.06], [-1.67, -4.83, 12.31], [-3.34, -5.8, 13.7], [-3.35, -3.86, 15.04], [-1.68, -4.8, 16.34], [-3.35, -5.71, 17.88], [-3.33, -3.73, 18.58], [-5.02, -2.9, 6.59], [-3.35, -1.93, 6.79], [-3.34, -1.93, 8.75], [-5.02, -2.9, 9.64], [-5.02, -0.97, 11.06], [-3.34, -1.93, 12.31], [-5.02, -2.9, 13.68], [-5.02, -0.96, 15.05], [-3.35, -1.93, 16.32], [-5.05, -2.93, 17.76], [-5.02, -1.06, 18.63], [-0.0, -5.79, 6.59], [-5.02, -4.83, 6.79], [-5.01, -4.83, 8.75], [0.0, -5.79, 9.64], [0.0, -3.86, 11.06], [-5.02, -4.83, 12.31], [0.0, -5.8, 13.7], [-0.0, -3.86, 15.04], [-5.02, -4.81, 16.33], [-0.03, -5.76, 17.85], [-0.04, -3.84, 18.63], [-1.68, -2.9, 6.59], [-0.0, -1.93, 6.79], [0.0, -1.93, 8.75], [-1.67, -2.9, 9.64], [-1.67, -0.97, 11.06], [0.0, -1.93, 12.31], [-1.68, -2.9, 13.68], [-1.68, -0.96, 15.06], [-0.0, -1.95, 16.31], [-1.66, -2.89, 17.72], [-1.56, -1.04, 18.6], [-3.35, -0.0, 6.59], [-0.0, -19.31, 6.79], [0.0, -19.31, 8.75], [-1.67, -20.27, 9.64], [-1.67, -18.34, 11.06], [0.0, -19.31, 12.31], [-1.67, -20.27, 13.7], [-1.68, -18.36, 15.11], [-0.01, -19.34, 16.4], [-3.33, -0.11, 17.92], [-1.77, -18.45, 18.65], [-0.0, -0.0, 6.59], [-3.35, -19.31, 6.79], [-3.34, -19.31, 8.75], [-5.02, -20.27, 9.64], [-5.02, -18.34, 11.06], [-3.34, -19.31, 12.31], [1.66, -20.27, 13.7], [-5.03, -18.35, 15.11], [-3.37, -19.33, 16.36], [-6.63, -0.03, 17.86], [-4.98, -18.41, 18.74], [-3.56, -4.57, 31.71], [-5.91, -5.77, 31.86], [-2.04, -6.75, 31.74], [-0.23, -7.27, 29.95], [-4.51, -6.12, 29.97], [-1.71, -5.06, 30.0], [-3.55, -4.57, 28.16], [-6.01, -5.71, 28.17], [-2.1, -6.76, 28.17], [-0.25, -7.26, 26.4], [-4.5, -6.11, 26.4], [-1.72, -5.07, 26.4], [-3.56, -4.56, 24.57], [-6.0, -5.71, 24.59], [-2.1, -6.76, 24.59], [-0.25, -7.3, 22.83], [-4.5, -6.18, 22.8], [-1.69, -5.07, 22.71], [-3.59, -4.69, 21.06], [-5.94, -5.86, 20.95], [-2.09, -6.86, 21.08], [-4.4, -7.95, 31.71], [-0.05, -9.15, 31.86], [-2.88, -10.13, 31.74], [-1.07, -10.65, 29.95], [-5.35, -9.5, 29.97], [-2.54, -8.44, 30.0], [-4.39, -7.95, 28.16], [-0.16, -9.09, 28.17], [-2.94, -10.14, 28.17], [-1.09, -10.64, 26.4], [-5.34, -9.49, 26.4], [-2.55, -8.45, 26.4], [-4.41, -7.96, 24.62], [-0.16, -9.1, 24.62], [-2.95, -10.15, 24.62], [-1.09, -10.69, 22.88], [-5.36, -9.53, 22.83], [-2.57, -8.47, 22.8], [-4.46, -8.08, 21.04], [-0.21, -9.2, 21.07], [-2.91, -10.18, 21.13], [-5.24, -11.33, 31.71], [-0.89, -12.53, 31.86], [-3.71, -13.51, 31.74], [-1.91, -14.03, 29.95], [0.51, -12.88, 29.97], [-3.38, -11.82, 30.0], [-5.23, -11.33, 28.16], [-1.0, -12.47, 28.17], [-3.77, -13.52, 28.17], [-1.92, -14.02, 26.4], [0.52, -12.87, 26.4], [-3.39, -11.83, 26.4], [-5.24, -11.33, 24.62], [-0.99, -12.48, 24.64], [-3.78, -13.53, 24.62], [-1.88, -14.04, 22.89], [0.49, -12.88, 22.84], [-3.39, -11.87, 22.81], [-5.27, -11.36, 21.14], [-1.02, -12.57, 21.0], [-3.6, -13.48, 21.04], [0.62, -14.71, 31.71], [-1.73, -15.91, 31.86], [-4.55, -16.89, 31.74], [-2.74, -17.41, 29.95], [-0.33, -16.26, 29.97], [-4.21, -15.2, 30.0], [0.63, -14.71, 28.16], [-1.83, -15.85, 28.17], [-4.61, -16.9, 28.17], [-2.76, -17.4, 26.4], [-0.32, -16.25, 26.4], [-4.23, -15.21, 26.4], [0.62, -14.7, 24.62], [-1.8, -15.85, 24.62], [-4.61, -16.89, 24.6], [-2.73, -17.35, 22.85], [-0.31, -16.21, 22.78], [-4.18, -15.18, 22.79], [0.74, -14.6, 21.07], [-1.77, -15.73, 20.91], [-4.49, -16.86, 21.02], [-0.22, -18.09, 31.71], [-2.56, -19.28, 31.86], [-0.37, 0.01, 31.74], [-5.25, -0.51, 29.95], [-1.17, -19.63, 29.97], [-5.05, -18.58, 30.0], [-0.21, -18.09, 28.16], [-2.67, -19.22, 28.17], [-0.43, -0.0, 28.17], [-5.27, -0.5, 26.4], [-1.16, -19.63, 26.4], [-5.06, -18.59, 26.4], [-0.22, -18.07, 24.61], [-2.65, -19.23, 24.58], [-0.43, -0.01, 24.54], [-5.28, -0.46, 22.73], [-1.15, -19.54, 22.73], [-5.09, -18.53, 22.76], [-0.17, -17.9, 20.92], [-2.65, -19.03, 20.95], [1.17, -20.18, 20.94], [-2.73, -1.19, 31.71], [-5.07, -2.39, 31.86], [-1.21, -3.37, 31.74], [-6.09, -3.89, 29.95], [-3.67, -2.74, 29.97], [-0.87, -1.68, 30.0], [-2.72, -1.19, 28.16], [-5.18, -2.33, 28.17], [-1.26, -3.38, 28.17], [-6.1, -3.88, 26.4], [-3.66, -2.74, 26.4], [-0.88, -1.69, 26.4], [-2.73, -1.18, 24.56], [-5.16, -2.32, 24.56], [-1.25, -3.37, 24.55], [-6.08, -3.89, 22.74], [-3.68, -2.72, 22.72], [-0.9, -1.69, 22.65], [-2.81, -1.07, 21.0], [-5.07, -2.41, 20.81], [-1.32, -3.4, 20.86]], "largest_force_eV_per_A": 0.03}, "notes_on_the_results": {"warnings": ["Zr₃Al₃C₅ has few states at its Fermi level, which its faces, strain or doping can therefore move, and it's calculated without spin–orbit coupling."]}, "run_times": ["structure search with the learned potential PET-MAD and D3 (280 atoms): 531 s on 16 vCPUs (Intel Xeon).", "r²SCAN+rVV10 relaxation of a slab in our DFT code, 5 runs (126 to 280 atoms): 157 to 4,134 s each on 16 vCPUs (AMD EPYC, Intel Xeon).", "r²SCAN+rVV10 single point of a slab in our DFT code, 2 runs (280 atoms): 370 to 481 s each on 60 vCPUs (AMD EPYC, Intel Xeon).", "r²SCAN+rVV10 single point of a slab in our DFT code, 3 runs (126 to 154 atoms): 131 to 244 s each on 16 vCPUs (Intel Xeon)."]}